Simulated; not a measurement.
{"material": "amorphous SiO₂/largely crystalline HfO₂ with an oxide layer of 75% Ti and 25% Mg", "family": "dipole layers between amorphous silica and largely crystalline hafnia", "design": {"dopant": "Mg", "codopant": "Ti", "share": 75}, "added_cations_1e14_per_cm2": {"Mg": 1.81, "Ti": 5.44}, "method": "Learned potentials made this structure. NEP89 quenched the two films, and PET-MAD relaxed them, and then, with every mass set to 25 u, melted the middle of the stack at 5000 K, held it at 3200 K for 4.5 ps, cooled it to 1400 K in 9 ps and then to 100 K, and relaxed it. r²SCAN at 500 eV (PAW, Γ point, dipole correction) then relaxed it for up to 12 steps, towards 0.12 eV/Å. Atoms tagged 0 stayed where the potentials put them, and those tagged 2 moved as one body. The undoped stacks' and crystalline oxides' values were calculated beforehand in the DFT code, with the same PAW files. A threshold shift is the vacuum step of a blank, which is the same stack with a layer of HfO₂, less this stack's.", "check_against_measurements": "This method missed its check: for six elements, differences between mean shifts were 0.32 V off, where 0.25 was allowed and predicting no change gives 0.44. That supports a large change's direction, and not its size. The other quantities are unchecked. Measured with Ti alone, in other stacks: about +0.25 V for 1 nm of its oxide (Maeng et al., Applied Physics Letters 96, 082905, 2010).", "limits": "There is no silicon channel, gate metal or fixed charge, and the layer was put at the interface by hand. The potentials have no explicit long-range electrostatics. PET-MAD's energies favour large dipoles more than r²SCAN's do, so it probably exaggerates differences between layers. The slab's free faces can set its gap. The melt's height is fixed by an assumed volume for each oxide, which the added thickness mostly repeats.", "note": "This is one small glass. Its step scatters from glass to glass by 0.6 to 1.2 V, depending on the layer, so only the mean of many is a prediction. A state's shares are as the DFT code divides it among the atoms, and another division would give other shares.", "zero_of_the_shifts": "The blank only adds HfO₂ to HfO₂, which should shift nothing, yet its vacuum step lies 0.26 ± 0.05 V from that of the stack with no layer, for an unknown cause. So the zero of these shifts is unsure by about that much, and those from the blank were mostly more negative than the measured ones. This layer's mean shift is negative from the blank and positive from the stack with no layer, so the calculation doesn't show which way it moves a threshold.", "threshold_shift_of_all_cells_V": {"mean": -0.209, "standard_error": 0.064, "cells": 125, "mean_from_the_stack_with_no_layer": 0.057}, "r2SCAN": {"vacuum_step_hafnia_less_silica_eV": -1.171, "slab_gap_eV": 2.993, "highest_filled_state_shares": {"O": 0.96, "Si": 0.0, "Hf": 0.04, "Ti": 0.0, "Mg": 0.0}, "lowest_empty_state_shares": {"O": 0.16, "Si": 0.0, "Hf": 0.02, "Ti": 0.81, "Mg": 0.0}, "threshold_shift_V": -0.246, "largest_force_left_eV_per_angstrom": 0.104, "dopants": {"Mg": {"effective_coordination_number": 4.62, "oxygen_bond_angstrom": 2.051, "share_of_its_oxygens_on_Si": 0.2, "share_of_its_oxygens_on_Hf": 0.8}, "Ti": {"effective_coordination_number": 4.55, "oxygen_bond_angstrom": 1.9, "share_of_its_oxygens_on_Si": 0.28, "share_of_its_oxygens_on_Hf": 0.72}}, "Si_O_Si_bridges": 43, "oxygens_on_one_Si": 10, "O_O_bonds": 0}, "structure_from_the_learned_potentials": {"cell_angstrom": [10.5, 10.5, 29.0], "elements": "O O O O O O Si O O O O O Si Si O O Si O O Si O O Si Si O O O Si O Si Si O O O O O Si O O O Si O O Si Si Si O Si Si Si Si Si O O Si Si O O O O O Si O O Si O O O O O O O Hf O Hf Hf O Hf Hf Hf O Hf O O O O O O O Hf Hf O Hf Hf O O O O Hf O O O Hf O O O O Hf O O O O O Hf O O O Hf Hf Hf O Hf O O O Hf Hf O O O O O O O O O O Hf Hf O O O Hf O Ti O Mg Ti Ti O O O Ti O O Mg O O Ti O O O O O Ti O", "tags": "1101110100001111010000111111010101100110101000101111100111111001100000012111212122221221212121112122112121121112211121111222212211221222212111221111111111111111111111", "positions_angstrom": [[8.707, 3.262, 11.382], [0.431, 6.9, 15.168], [5.738, 10.232, 6.38], [5.108, 8.785, 15.699], [5.039, 1.841, 13.414], [4.438, 0.996, 10.803], [6.43, 6.566, 7.608], [1.891, 4.132, 19.548], [1.25, 0.537, 7.493], [0.655, 1.933, 5.373], [3.642, 8.702, 6.818], [6.142, 5.999, 9.13], [5.092, 4.519, 11.864], [5.186, 6.919, 10.078], [10.029, 1.385, 9.194], [7.024, 7.803, 12.942], [0.728, 7.141, 8.009], [2.202, 1.724, 9.593], [9.621, 7.134, 5.462], [8.644, 1.46, 8.347], [10.139, 5.967, 7.767], [3.02, 0.403, 5.7], [2.692, 3.848, 13.572], [9.473, 9.733, 11.906], [9.563, 8.435, 12.904], [7.105, 1.579, 11.668], [9.449, 0.724, 12.605], [5.286, 3.17, 14.268], [0.461, 9.756, 5.267], [6.678, 8.913, 11.799], [0.999, 1.764, 8.53], [1.811, 5.208, 13.658], [2.16, 6.698, 7.357], [1.01, 7.497, 9.556], [5.97, 3.769, 10.733], [4.944, 6.432, 6.894], [1.363, 0.512, 5.877], [7.588, 2.467, 9.09], [8.053, 9.506, 11.163], [7.773, 0.113, 8.121], [3.336, 0.529, 9.702], [8.379, 9.39, 5.951], [5.962, 4.327, 13.286], [7.14, 9.61, 7.008], [4.124, 10.233, 6.758], [3.674, 7.267, 7.529], [3.622, 3.924, 12.195], [10.28, 2.947, 6.358], [8.47, 2.04, 12.506], [8.449, 7.542, 13.673], [1.488, 8.611, 10.635], [7.288, 2.836, 10.615], [0.315, 1.615, 18.09], [0.056, 8.493, 7.414], [9.87, 8.713, 5.961], [4.678, 0.613, 12.38], [0.25, 9.621, 10.958], [1.898, 2.456, 13.644], [3.169, 7.399, 14.497], [3.877, 3.801, 14.768], [1.008, 9.302, 14.241], [9.252, 5.818, 6.41], [8.962, 2.128, 6.896], [5.86, 8.284, 10.577], [6.951, 1.775, 16.413], [9.746, 4.379, 5.766], [3.961, 7.389, 9.124], [6.796, 8.162, 7.671], [7.65, 5.815, 6.816], [4.055, 0.388, 8.251], [0.745, 3.134, 7.673], [2.642, 9.612, 10.083], [5.223, 6.695, 22.202], [8.431, 8.111, 15.221], [2.124, 0.56, 14.319], [8.622, 5.482, 18.678], [5.222, 2.811, 23.676], [7.075, 8.504, 19.555], [3.473, 4.107, 23.306], [1.816, 0.043, 17.528], [1.723, 2.812, 23.678], [6.974, 9.358, 23.303], [10.473, 0.328, 21.917], [6.973, 2.857, 21.721], [5.417, 9.58, 20.029], [5.225, 8.063, 23.674], [5.223, 0.004, 23.728], [6.365, 1.606, 17.922], [3.471, 2.856, 21.721], [0.688, 5.386, 16.582], [3.473, 9.358, 23.303], [1.468, 3.521, 16.352], [6.971, 4.107, 23.306], [0.105, 3.014, 19.642], [3.543, 0.93, 18.288], [10.084, 4.149, 17.927], [3.473, 0.329, 21.914], [8.809, 4.144, 20.119], [8.721, 6.694, 22.204], [10.476, 8.108, 21.717], [1.662, 9.49, 19.32], [8.741, 1.637, 19.876], [10.473, 9.355, 23.305], [1.691, 1.693, 20.176], [3.474, 5.58, 21.916], [7.216, 6.97, 18.181], [5.275, 1.993, 20.19], [1.722, 6.693, 22.201], [8.802, 6.94, 20.119], [6.152, 0.59, 15.665], [9.708, 4.255, 15.48], [8.723, 8.062, 23.674], [8.722, 0.004, 23.733], [7.089, 2.762, 19.594], [7.069, 4.232, 18.249], [10.221, 9.472, 17.452], [10.474, 2.855, 21.724], [6.698, 7.639, 16.357], [0.0, 8.202, 19.362], [3.458, 2.531, 19.522], [0.669, 0.906, 15.788], [5.224, 1.444, 22.203], [3.474, 8.107, 21.719], [1.723, 5.253, 23.729], [5.222, 5.253, 23.73], [3.109, 5.691, 19.066], [1.723, 1.444, 22.205], [8.724, 2.813, 23.678], [2.465, 6.172, 17.248], [4.285, 4.109, 18.507], [8.719, 5.253, 23.732], [6.972, 5.58, 21.916], [1.752, 6.966, 20.026], [6.976, 8.108, 21.718], [1.722, 8.062, 23.672], [6.975, 0.332, 21.915], [1.724, 0.003, 23.731], [3.656, 8.833, 19.81], [10.472, 4.107, 23.307], [8.228, 2.756, 13.912], [4.612, 6.938, 19.827], [8.812, 9.426, 19.557], [8.725, 1.445, 22.206], [10.471, 5.58, 21.918], [10.484, 2.526, 16.403], [10.208, 6.723, 17.898], [9.057, 0.426, 18.234], [8.199, 4.604, 14.556], [1.689, 7.094, 13.637], [3.876, 8.892, 17.806], [1.892, 7.746, 11.944], [4.956, 6.484, 16.676], [3.642, 7.704, 16.27], [3.28, 0.314, 15.914], [3.29, 10.48, 12.864], [5.625, 4.668, 17.026], [6.227, 3.131, 15.649], [1.814, 8.662, 16.557], [0.17, 8.677, 15.754], [7.236, 5.633, 15.725], [8.767, 5.963, 13.495], [5.813, 10.001, 12.564], [4.851, 6.038, 11.387], [6.636, 9.339, 17.644], [5.057, 10.342, 16.988], [8.553, 1.753, 16.597]]}, "structure_after_r2SCAN": {"cell_angstrom": [10.5, 10.5, 29.0], "elements": "O O O O O O Si O O O O O Si Si O O Si O O Si O O Si Si O O O Si O Si Si O O O O O Si O O O Si O O Si Si Si O Si Si Si Si Si O O Si Si O O O O O Si O O Si O O O O O O O Hf O Hf Hf O Hf Hf Hf O Hf O O O O O O O Hf Hf O Hf Hf O O O O Hf O O O Hf O O O O Hf O O O O O Hf O O O Hf Hf Hf O Hf O O O Hf Hf O O O O O O O O O O Hf Hf O O O Hf O Ti O Mg Ti Ti O O O Ti O O Mg O O Ti O O O O O Ti O", "tags": "1101110100001111010000111111010101100110101000101111100111111001100000012111212122221221212121112122112121121112211121111222212211221222212111221111111111111111111111", "positions_angstrom": [[8.709, 3.226, 11.425], [0.403, 6.873, 15.191], [5.738, 10.232, 6.38], [5.021, 8.77, 15.739], [5.003, 1.803, 13.436], [4.405, 0.953, 10.828], [6.43, 6.566, 7.608], [1.792, 4.154, 19.607], [1.25, 0.537, 7.493], [0.655, 1.933, 5.373], [3.642, 8.702, 6.818], [6.142, 5.999, 9.13], [5.067, 4.48, 11.848], [5.172, 6.898, 10.082], [10.032, 1.379, 9.186], [6.977, 7.767, 12.976], [0.728, 7.141, 8.009], [2.206, 1.73, 9.584], [9.621, 7.134, 5.462], [8.644, 1.46, 8.347], [10.139, 5.967, 7.767], [3.02, 0.403, 5.7], [2.64, 3.818, 13.498], [9.43, 9.705, 11.963], [9.513, 8.4, 12.958], [7.085, 1.562, 11.696], [9.405, 0.694, 12.671], [5.219, 3.15, 14.27], [0.461, 9.756, 5.267], [6.636, 8.885, 11.838], [0.999, 1.764, 8.53], [1.768, 5.183, 13.551], [2.16, 6.698, 7.357], [0.99, 7.499, 9.562], [5.987, 3.754, 10.736], [4.944, 6.432, 6.894], [1.363, 0.512, 5.877], [7.604, 2.457, 9.115], [8.012, 9.483, 11.219], [7.773, 0.113, 8.121], [3.318, 0.517, 9.7], [8.379, 9.39, 5.951], [5.901, 4.301, 13.291], [7.14, 9.61, 7.008], [4.124, 10.233, 6.758], [3.674, 7.267, 7.529], [3.595, 3.86, 12.138], [10.28, 2.947, 6.358], [8.437, 2.018, 12.552], [8.393, 7.506, 13.714], [1.447, 8.615, 10.651], [7.299, 2.811, 10.642], [0.239, 1.615, 18.149], [0.056, 8.493, 7.414], [9.87, 8.713, 5.961], [4.621, 0.574, 12.41], [0.199, 9.599, 11.002], [1.819, 2.445, 13.608], [3.087, 7.358, 14.539], [3.792, 3.78, 14.716], [0.908, 9.354, 14.303], [9.252, 5.818, 6.41], [8.962, 2.128, 6.896], [5.841, 8.252, 10.605], [6.876, 1.771, 16.446], [9.746, 4.379, 5.766], [3.961, 7.389, 9.124], [6.796, 8.162, 7.671], [7.65, 5.815, 6.816], [4.055, 0.388, 8.251], [0.745, 3.134, 7.673], [2.589, 9.618, 10.076], [5.126, 6.724, 22.261], [8.353, 8.056, 15.264], [2.065, 0.571, 14.351], [8.532, 5.475, 18.747], [5.125, 2.84, 23.734], [6.996, 8.491, 19.602], [3.375, 4.136, 23.364], [1.742, 0.038, 17.566], [1.626, 2.84, 23.737], [6.877, 9.387, 23.362], [10.376, 0.357, 21.976], [6.875, 2.886, 21.78], [5.333, 9.577, 20.073], [5.128, 8.092, 23.732], [5.125, 0.032, 23.786], [6.273, 1.62, 17.952], [3.374, 2.885, 21.779], [0.621, 5.415, 16.662], [3.376, 9.386, 23.362], [1.42, 3.568, 16.433], [6.873, 4.136, 23.364], [0.016, 3.018, 19.702], [3.446, 0.947, 18.335], [9.997, 4.147, 17.99], [3.376, 0.358, 21.972], [8.711, 4.151, 20.189], [8.624, 6.722, 22.262], [10.379, 8.136, 21.776], [1.563, 9.494, 19.355], [8.649, 1.643, 19.918], [10.376, 9.384, 23.363], [1.598, 1.714, 20.235], [3.377, 5.609, 21.975], [7.143, 6.961, 18.221], [5.176, 2.002, 20.242], [1.625, 6.722, 22.26], [8.697, 6.955, 20.176], [6.109, 0.554, 15.712], [9.672, 4.279, 15.538], [8.626, 8.091, 23.733], [8.625, 0.033, 23.791], [6.994, 2.76, 19.643], [6.979, 4.233, 18.306], [10.155, 9.49, 17.449], [10.376, 2.884, 21.782], [6.611, 7.615, 16.401], [-0.078, 8.204, 19.42], [3.367, 2.539, 19.572], [0.648, 0.982, 15.844], [5.127, 1.473, 22.262], [3.377, 8.135, 21.777], [1.625, 5.282, 23.787], [5.125, 5.282, 23.789], [3.027, 5.694, 19.148], [1.625, 1.472, 22.264], [8.627, 2.841, 23.737], [2.39, 6.197, 17.338], [4.2, 4.12, 18.571], [8.622, 5.282, 23.79], [6.874, 5.608, 21.974], [1.66, 6.982, 20.082], [6.879, 8.137, 21.776], [1.625, 8.09, 23.731], [6.878, 0.36, 21.974], [1.626, 0.031, 23.79], [3.58, 8.837, 19.859], [10.374, 4.136, 23.366], [8.172, 2.741, 13.953], [4.532, 6.948, 19.892], [8.723, 9.425, 19.563], [8.628, 1.473, 22.265], [10.373, 5.608, 21.976], [10.435, 2.565, 16.478], [10.128, 6.726, 17.967], [8.999, 0.44, 18.27], [8.155, 4.583, 14.616], [1.638, 7.041, 13.636], [3.783, 8.907, 17.848], [1.866, 7.771, 11.971], [4.884, 6.47, 16.717], [3.56, 7.704, 16.312], [3.218, 0.293, 15.938], [3.224, 10.465, 12.902], [5.538, 4.652, 17.079], [6.123, 3.101, 15.673], [1.748, 8.653, 16.592], [0.104, 8.659, 15.78], [7.169, 5.59, 15.776], [8.723, 5.93, 13.545], [5.755, 9.962, 12.602], [4.814, 5.998, 11.371], [6.523, 9.305, 17.688], [4.979, 10.339, 17.02], [8.473, 1.778, 16.645]]}, "run_times": ["melt and quench of 2 cells with the learned potential PET-MAD, 64 runs (166 atoms): 2,293 to 5,733 s each on 4 vCPUs (AMD EPYC, Intel Xeon).", "r²SCAN relaxation, 127 runs (166 atoms): 90 to 1,188 s each on 16 vCPUs (AMD EPYC, Intel Xeon).", "HSE06 single point, 4 runs (166 atoms): 429 to 590 s each on 16 vCPUs (AMD EPYC)."]}